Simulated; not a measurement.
{"film": "hydrogenated amorphous carbon (a-C:H) with 36% H", "guest": "Tl", "charge": "+1", "method": "Plane-wave PAW DFT in our DFT code, at Γ, in fixed periodic cells with one added atom of the guest. Many starts were proposed by a learned potential, and r²SCAN found every structure here, with a cutoff of 330 eV, coarse grids and a held total spin. Energies are single points at those structures, with a free spin and the program's search for lower electronic states, in r²SCAN, r²SCAN+rVV10 and PBEsol at 570 eV, and in HSE06 and DD-PBE0 at 510 eV. (The cutoffs are smooth, and the program's warnings quote their upper ends, 10% higher.) Another method may prefer another site, spin or path than r²SCAN's. DD-PBE0 is PBE0 with 1/ε∞ of exact exchange, here 0.27. A full shell with a wide gap was tested for a magnetic state only in r²SCAN. There is no spin–orbit coupling, and no thermal or zero-point term. A cell's highest filled and lowest empty Kohn–Sham levels are given where they lie at the guest, shifted for its images, which can put them outside the gap.", "cells": "The film is modelled by 5 periodic cells, with no surface, which were chosen from 12 for a low energy and a wide gap. Each was built from chosen groups, with no dangling bond, by Wooten, Winer and Weaire's bond switching on our own rough springs, at a chosen 1.75 g/cm³, so its chemistry is assumed, and a deposited film has more defects. The learned potential PET-MAD-S 1.6 then relaxed each, with or without a brief anneal, and kept whichever of 20 or more local disturbances lowered it, and r²SCAN+rVV10 relaxed it to zero stress. This record uses 2 of them.", "check_against_measurements": "This film and charge haven't been checked. In the method's main check, which it missed, singly charged ions' barriers in SiO₂ and As₂Se₃ were about a quarter too low. Six looser comparisons were from 56% too low to 31% too high, and four disputed or doubtful measurements were missed by factors of 2 to 9.", "known_errors": "Cells' barriers scatter by a median 21% of their mean. A missed chain leaves a barrier too high, and a missed site too low. Searched twice as hard from another seed, 11 barriers under 2.8 eV moved by a mean of 7% (37% at worst). Higher ones are usually too high: 11 moved by a mean of 12% (39% at worst), mostly downwards. The RPA, at r²SCAN's structures, differed from 113 full shells' barriers by a mean of 4%, and VASP's r²SCAN from 14 barriers by 1%. In cells four times as large, 9 barriers at charge +1 moved by a mean of 1.4%, and 3 other saddles weren't found again. Real films have rarer and deeper traps, and other defects, than a few small cells do.", "film_alone": {"atoms_in_a_cell": {"C": 96, "H": 54}, "density_g_per_cm3": 1.75, "r²SCAN_permittivity_at_Γ_as_a_median_of_three_cells": {"static": 3.82, "optical": 3.73}, "gap_at_Γ_eV": {"r²SCAN": 2.42, "r²SCAN+rVV10": 2.41, "PBEsol": 2.22, "HSE06": 3.15, "DD-PBE0": 4.03}}, "definitions": "A cell's barrier is the highest top on the lowest chain of hops found that takes the guest from its lowest site to a site at least 10 Å away, and counts from the lowest site. The search, in r²SCAN, pulled the guest from the low sites in many directions, ran elastic bands between some of them, converged the saddles that mattered, and relaxed to both sides of each. The other methods were run only at the first site and r²SCAN's one or two highest tops, so they can miss their own highest. It's that atom's own barrier, with no field and no other defect. The charge is the whole cell's, and the barrier has no correction for its images. The film's strain energy is that of its atoms as they stand, with the guest taken away, over the untouched film. Its lasting change compares the last site with the first, each emptied and relaxed. Two of the film's atoms count as bonded up to 0.33 Å over their covalent radii's sum, unless both are Si, Ge, B or P and they share two or more N, O or C neighbours. A bond is listed as broken or made only if their distance also changes by over 0.5 Å, and a metal's contacts with metals, Si or Ge aren't listed.", "this_charge's_mean_energy_over_the_stablest_at_mid-gap_eV": {"r²SCAN": 0.0, "HSE06": 0.0}, "mean_barrier_eV": {"r²SCAN": 1.86, "r²SCAN+rVV10": 1.86, "PBEsol": 1.58, "HSE06": 1.85, "DD-PBE0": 1.86}, "methods_spread_percent_of_r²SCAN's": 15, "methods_agree_on_the_cells'_order": true, "rates": {"about": "log₁₀ of the rate a second of such a move, from each method's mean barrier, with an assumed prefactor of 10¹³ a second, no field, and the film and the charge unchanged. An error of 0.2 eV is 1.5 powers of ten at 400 °C.", "100 °C": {"r²SCAN": -12.1, "r²SCAN+rVV10": -12.1, "PBEsol": -8.3, "HSE06": -12.0, "DD-PBE0": -12.1, "r²SCAN's_slowest_and_fastest_cells": [-13.3, -11.0]}, "400 °C": {"r²SCAN": -0.9, "r²SCAN+rVV10": -0.9, "PBEsol": 1.2, "HSE06": -0.9, "DD-PBE0": -0.9, "r²SCAN's_slowest_and_fastest_cells": [-1.6, -0.3]}}, "by_cell": {"cell 1": {"search": "209 pulls and 9 bands met 24 sites and 12 converged saddles, in 6,995 force calls, of which the last 3,745 gained little or nothing.", "barrier_eV": {"r²SCAN": 1.95, "r²SCAN+rVV10": 1.93, "PBEsol": 1.63, "HSE06": 1.96, "DD-PBE0": 1.98}, "r²SCAN": {"lowest_site": {"film's_bonds_changed": "none", "neighbours_Å": "none (the nearest is H at 2.54)", "guest's_Bader_charge_e": 0.68, "cell's_moment_μB": 0, "film's_strain_energy_eV": 0.1, "atoms_within_3.6_Å_of_the_guest_xyz": "H -0.32 -1.46 2.05; H -1.69 -1.12 -1.67; H -1.14 1.61 -1.78; H 0.23 -2.63 0.53; H -1.33 2.46 0.27; H 2.42 -1.16 0.86; H 0.97 -0.24 -2.78; C 0.93 0.51 2.77; C -2.51 -0.13 1.60; C 0.30 1.67 2.51; C -2.32 1.20 1.60; H -0.61 -0.73 -2.96; C -2.18 1.28 -1.82; H 0.67 2.45 1.86; C -2.39 2.21 0.49; H 0.36 1.53 -2.92; C -1.64 -0.95 -2.74; C -0.73 -1.36 3.07; C 2.90 -0.74 1.73; C 2.30 0.07 2.60; C -2.96 1.66 -0.80; H 2.50 0.52 -2.43"}, "highest_top": {"distance_from_the_lowest_site_Å": 6.7, "film's_bonds_changed_since_then": "none", "neighbours_Å": "H 2.32, C 2.63, C 2.68, C 2.70, C 2.75", "guest's_Bader_charge_e": 0.65, "cell's_moment_μB": 0, "film's_strain_energy_eV": 1.26, "atoms_within_3.6_Å_of_the_guest_xyz": "H 0.10 -0.23 2.31; H -1.21 2.01 0.69; H -0.12 1.50 2.01; C -0.80 0.19 -2.50; C -1.94 0.65 -1.73; C 2.48 -0.41 1.00; H -2.48 -0.04 -1.09; C 2.22 -1.59 0.40; H -2.11 -0.12 1.87; C -0.16 -1.02 -2.63; H 2.80 0.46 0.42; C 0.10 0.75 2.77; C 0.53 -2.68 -1.03; H 0.41 2.90 -0.42; C -0.42 -2.26 -1.89; C 1.98 -2.23 -1.02; H 1.97 -2.36 1.11; C -0.01 1.20 -3.16; C -2.19 1.98 -1.64; C -2.13 2.55 0.90; H -1.00 -1.72 2.83; C 2.44 -0.18 2.51; H 0.50 -3.06 1.80; H 0.32 -3.55 -0.42"}, "hops": [{"top_eV": 1.03, "neighbours_at_the_top_Å": "H 2.35", "next_site_eV": 0.65, "neighbours_there_Å": "C 2.77", "guest_moves_Å": 4.3, "film's_largest_move_Å": 0.8}, {"top_eV": 1.95, "neighbours_at_the_top_Å": "H 2.32, C 2.63, C 2.68, C 2.70, C 2.75", "next_site_eV": 1.38, "neighbours_there_Å": "H 2.18, C 2.67, C 2.70, C 2.75", "guest_moves_Å": 4.4, "film's_largest_move_Å": 3.1}, {"top_eV": 1.56, "neighbours_at_the_top_Å": "H 2.28, H 2.32, C 2.60", "next_site_eV": 0.69, "neighbours_there_Å": "none (the nearest is H at 2.54)", "guest_moves_Å": 3.6, "film's_largest_move_Å": 2.3, "lesser_sites_passed": 1}], "film's_bonds_changed_at_the_end": "none", "lasting_change_in_the_film_eV": 0.51}}, "cell 2": {"search": "98 pulls and 5 bands met 21 sites and 6 converged saddles, in 2,813 force calls, until nothing was left to try.", "barrier_eV": {"r²SCAN": 1.77, "r²SCAN+rVV10": 1.8, "PBEsol": 1.53, "HSE06": 1.73, "DD-PBE0": 1.74}, "r²SCAN": {"lowest_site": {"film's_bonds_changed": "none", "neighbours_Å": "none (the nearest is H at 2.69)", "guest's_Bader_charge_e": 0.7, "cell's_moment_μB": 0, "film's_strain_energy_eV": 0.1, "atoms_within_3.6_Å_of_the_guest_xyz": "H 1.52 0.58 -2.14; H -0.69 2.40 1.11; C -2.21 -1.81 -0.39; C -2.51 -1.39 0.88; H -1.46 -2.60 -0.45; C -2.20 -0.02 -2.11; H -1.33 1.11 2.55; C -0.72 3.01 0.21; H 0.88 -1.69 -2.53; H 0.52 -2.47 1.99; H 3.21 -0.25 0.31; C -1.32 0.25 -3.07; C -1.81 -1.95 2.05; H 2.74 -1.98 0.05; H 3.12 1.32 -0.48; H 1.76 2.69 1.26; C -1.45 -1.04 2.97; C -2.72 -1.37 -1.75; C 1.64 0.19 -3.16"}, "highest_top": {"distance_from_the_lowest_site_Å": 2.5, "film's_bonds_changed_since_then": "none", "neighbours_Å": "H 2.23, H 2.35, C 2.61, C 2.68", "guest's_Bader_charge_e": 0.69, "cell's_moment_μB": 0, "lowest_empty_level": {"over_the_film's_valence_edge_eV": 0.43, "share_on_the_guest": 0.29}, "film's_strain_energy_eV": 0.68, "atoms_within_3.6_Å_of_the_guest_xyz": "H 1.17 -1.84 -0.49; H -1.25 0.43 -1.94; H 0.81 -1.07 -2.10; C -0.38 2.08 1.53; C -1.51 1.36 1.76; C 1.16 -1.96 -1.57; H 2.61 -0.65 0.97; H 0.93 0.82 2.66; H -1.42 0.58 2.52; C -1.85 -1.70 -1.58; H -0.39 2.86 0.76; C -2.11 -0.25 -2.12; H -2.12 2.07 -0.81; C 0.94 1.86 2.28; H 2.13 2.22 0.45; C -3.01 1.56 -0.41; C -2.90 1.46 1.14; C -2.75 -1.97 -0.63; C 2.28 2.10 1.53; C -3.30 0.28 -1.24; H 2.75 -0.15 -2.23"}, "hops": [{"top_eV": 1.77, "neighbours_at_the_top_Å": "H 2.23, H 2.35, C 2.61, C 2.68", "next_site_eV": 0.84, "neighbours_there_Å": "H 2.25, H 2.36, C 2.77", "guest_moves_Å": 4.2, "film's_largest_move_Å": 0.8}, {"top_eV": 1.69, "neighbours_at_the_top_Å": "H 2.12, H 2.15, H 2.22, H 2.25", "next_site_eV": 0.1, "neighbours_there_Å": "none (the nearest is H at 2.65)", "guest_moves_Å": 4.8, "film's_largest_move_Å": 0.3}, {"top_eV": 0.36, "neighbours_at_the_top_Å": "C 2.77", "next_site_eV": 0.0, "neighbours_there_Å": "none (the nearest is H at 2.69)", "guest_moves_Å": 4.0, "film's_largest_move_Å": 0.6}], "film's_bonds_changed_at_the_end": "none", "lasting_change_in_the_film_eV": 0.0}}}, "doubts": ["Some of these results are doubtful; see the notes after them."], "notes_on_the_results": {"doubts": ["In cell 1 the guest leaves the film damaged, so a lower way probably exists, which may be a collective one."]}, "run_times": ["further relaxations at one charge, in r²SCAN at the searches' cutoff, in our DFT code, 2 runs (151 atoms): 58 to 89 s each on one H100.", "a stretch of the search for hops, in r²SCAN at the searches' cutoff, in our DFT code, 2 runs (151 atoms): 245 to 557 s each on one H100.", "single points in r²SCAN, with the search for lower states, in our DFT code, 5 runs (150 to 151 atoms): 56 to 331 s each on 8 vCPUs (AMD EPYC 9755).", "single points in r²SCAN, then r²SCAN+rVV10, then PBEsol, with the search for lower states, in our DFT code, 5 runs (151 atoms): 74 to 136 s each on 8 vCPUs (AMD EPYC 9755).", "single points in HSE06, then DD-PBE0, with the search for lower states, in our DFT code, 5 runs (151 atoms): 14 to 26 s each on one H100.", "relaxations of the film with the guest taken out, in r²SCAN at the searches' cutoff, in our DFT code, 2 runs (150 atoms): 116 to 119 s each on 4 vCPUs (AMD EPYC 9755)."]}